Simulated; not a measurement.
{"formula": "Ca2Pt6Si3", "space_group": "P-62m", "property": "orbital make-up of the electronic states", "method": {"name": "r²SCAN, with Löwdin's projections of the states", "program": "our DFT code", "known_error": "In our tests on 61 crystals, our DFT code and VASP agreed within 0.05 eV on a centre and 1 point on a share nine times in ten, but another choice of orbitals often changes a share by 10 to 60% of itself, and typically moves a centre by 0.1 eV, or by 0.3 for an early metal's d and 0.7 for a metal's p."}, "notes": ["Our DFT code projects the states on free atoms' orbitals, made orthogonal by Löwdin's method, and our own script averages over energy, so counts and shares are approximate.", "A shell's centre is the mean energy of the middle 80% of its filled states, over all its element's atoms, and its marks are the means around their 10% and 90% points. Its count includes its share of the bonds, so a formally empty shell has one too.", "Energies are from the Fermi level, and states are counted down to −12 eV, or −17 for Si 3p. A shell may have gaps between its marks, so its centre is a mean and needn't be a level. Weight in a distant band can pull a mark far out, and the centre too.", "Densities of states are of both spins, and are converged to about 5%, except beside narrow peaks and in dips. Those at the Fermi level are averaged over about 0.1 eV, so beside a steep edge they take in its tail.", "The rest of the states lies in shells that aren't named, such as most elements' outer s, or in no orbital, as between the atoms. Most metals' empty p shells aren't projected on, so their neighbours' counts and shares take in part of that weight.", "The empty d shell of Ca is projected on for the shares, and not for the counts.", "The d shell of Ca is wide enough to take in part of the neighbours' states, so its weight at the Fermi level can be too high.", "These states are calculated without spin–orbit coupling, which would split Pt 5d."], "structure": {"cell": {"a": 7.314, "c": 4.167}, "sites": [["Ca", "2c", "1/3", "2/3", 0], ["Pt", "3f", 0.2169, 0, 0], ["Pt", "3g", 0.6896, 0, 0.5], ["Si", "3g", 0.3708, 0, 0.5]], "relaxed_in": "r²SCAN", "starting_structure": "a calculated one from the Alexandria database"}, "values": {"filled_shells": {"Pt 5d": {"electrons_per_atom": 9.1, "centre_eV": -3.61, "lower_mark_eV": -5.7, "upper_mark_eV": -1.5}, "Si 3p": {"electrons_per_atom": 2.9, "centre_eV": -4.24, "lower_mark_eV": -6.4, "upper_mark_eV": -0.7}}, "states_at_the_fermi_level_per_eV_per_atom": 0.33, "mean_states_per_eV_per_atom_in_ranges_from_the_fermi_level": {"−1.5 to 0 eV": 0.52, "−0.3 to 0 eV": 0.37, "0 to 0.3 eV": 0.32, "0 to 1.5 eV": 0.36}, "shares_at_the_fermi_level_percent": {"Pt 5d": 44, "Si 3p": 28, "Ca 3d": 11, "the rest": 18}, "states_at_the_fermi_level_per_eV_per_atom_of_its_element": {"Ca 3d": 0.2, "Pt 5d": 0.27, "Si 3p": 0.34}}, "ground_state": {"method": "r²SCAN", "program": "our DFT code", "energy_above_hull_meV_per_atom": 71, "magnetic_order": "none"}, "notes_on_the_results": {"notes": ["Within 1.5 eV of the Fermi level the density of states, per eV and atom and averaged over about 0.1 eV, is highest (0.80) at the lower end of that range. Within 1.5 eV of the Fermi level it is lowest (0.22) at +1.10 eV."]}, "run_times": {"this_property": ["Our DFT code, r²SCAN single point with density of states, 2 runs (11 atoms, 324 k-points, 1,936-point k-mesh for the density of states): 24 to 30 s each on 16 vCPUs (AMD EPYC).", "Of these, the runs added for the analysis of the shells (methods run: r²SCAN) used 8.0 vCPU-minutes.", "Of these, the runs added for the analysis of the Fermi level (methods run: r²SCAN) used 6.4 vCPU-minutes.", "A calculation may also rest on runs that weren't added for it."]}}